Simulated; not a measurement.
{"formula": "KSrFeAmO6", "space_group": "F-43m", "property": "Bader charges", "method": {"name": "r²SCAN+U (U = 2.5 eV on Fe), with Bader's analysis of the density", "program": "our DFT code", "known_error": "In our tests on over 100 crystals, our DFT code's and VASP's mean charges of an element differed by 0.01 e in the median, and by about 0.3 e at most, in perchlorates, where our DFT code's match a calculation with all the electrons."}, "notes": ["Sites are numbered by element in the order of the structure's list, and are given only where an element's atoms differ by 0.05 e or more.", "A range is over the atoms of one site, which the magnetic order or its distortion makes unlike.", "A Bader charge is not an oxidation state: in a salt it's usually smaller, and in an alloy it also counts how the atoms share the space.", "Our own script averages the atoms' charges, and gives any maximum of the density on a bond between two like atoms of a non-metal or metalloid to those atoms.", "The values leave out spin–orbit coupling.", "The remaining notes are on the crystal's structure and ground state.", "Nearly all the compounds of Am from which the hull is built are copies of like elements' compounds, so a missing competing phase is likelier than usual.", "A partly filled 5f shell has several states in r²SCAN, and a calculation can end in one that is up to 0.1 eV per atom above the lowest, with another gap and another ranking of the magnetic orders. In our tests against measurement, r²SCAN bound trivalent americium too weakly, by about 0.8 eV for each Am atom, and tetravalent by 0.4. So it can make americium divalent where it really isn't.", "The ground state's moments on americium are the spins alone, without the orbital moments that spin–orbit coupling brings. In trivalent americium, the usual kind, the orbital moment cancels the spin, so americium may really have no moment.", "r²SCAN puts the filled 5f levels of americium too high and the empty ones too low, so the real gap may be much wider than r²SCAN's, as it was by 1.5 to 2 eV in our tests of three dioxides.", "r²SCAN+U can choose the wrong magnetic order, or give one to a crystal that really has none."], "caution": "The crystal's structure or ground state is in some doubt; see the notes after the results.", "values": {"mean_charges_e": {"K": 0.84, "Sr": 1.66, "Fe": 1.96, "Am": 2.46, "O": -1.15}, "charges_of_unlike_sites_e": {"O": {"from": -1.21, "to": -1.13}}, "mean_basin_volumes_Å3": {"K": 16.1, "Sr": 17.0, "Fe": 7.2, "Am": 13.4, "O": 13.3}}, "structure": {"cell": {"a": 8.112}, "sites": [["K", "4a", 0, 0, 0], ["Sr", "4b", 0.5, 0.5, 0.5], ["Fe", "4c", 0.25, 0.25, 0.25], ["Am", "4d", 0.75, 0.75, 0.75], ["O", "24g", 0.0051, 0.25, 0.25]], "relaxed_in": "r²SCAN+U (U = 2.5 eV on Fe)", "starting_structure": "a guess, made by putting other elements into another crystal's structure, with its cell estimated from like compounds, by learned potentials and a fit to DFT's volumes"}, "ground_state": {"method": "r²SCAN+U", "program": "our DFT code", "energy_above_hull_meV_per_atom": 45, "magnetic_order": "ferromagnetic"}, "notes_on_the_results": {"notes": ["The remaining notes are on the crystal's structure and ground state.", "A distortion to a lower symmetry strains the crystal by up to 0.4% and shifts atoms by up to 0.06 Å, which is averaged out in the structure that is given."]}, "run_times": {"this_property": ["Our DFT code, r²SCAN+U single point with Bader charges (10 atoms, 7×7×7 k-mesh, spin-polarised): 1.8 min on 4 vCPUs (Intel Xeon)."]}}